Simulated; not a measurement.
{"formula": "Lu2Ge2O7", "space_group": "P4_12_12", "property": "surface energy and band edges", "of": {"face": "(1 0 1)", "termination": "O, with O at 0.60 Å beneath it as cut"}, "method": {"name": "r²SCAN on a slab, with HSE06 for the band edges that are marked so", "program": "dft", "known_error": "In our tests on ten faces, ionisation energies were on average 0.4 eV off in HSE06 and 0.8 in r²SCAN, and up to 1.1 and 1.7 too low (MgO), and seven faces' affinities 0.3 and 0.4 eV off on average, and up to 0.9 and 1.2; the surface energy is untested."}, "notes": ["The band edges are the crystal's own, and leave out the face's states in the gap.", "The cut isn't flat, but goes round some atoms.", "The cut breaks 19.2 Lu–O (2.18 to 2.51 Å) bonds per nm², for the two new faces together.", "The slab is bare and stoichiometric. A learned potential (PET-OMat) chose its cut and starting positions, from which r²SCAN relaxed it, with its middle held. A reconstruction may have been missed.", "The remaining notes are on the crystal's structure and ground state.", "A real form can lie above another if it is made at high pressure or temperature. DFT can also misrank two forms, as r²SCAN puts rutile above anatase, and hcp Co above bcc.", "The gap in r²SCAN is typically 20 to 30% too narrow, by our tests."], "caution": "Some of these results are doubtful; see the notes after them.", "structure": {"cell": {"a": 6.726, "c": 12.235}, "sites": [["Lu", "8b", 0.1271, 0.3559, 0.1143], ["Ge", "8b", 0.101, 0.1496, 0.6322], ["O", "4a", 0.8045, 0.8045, 0], ["O", "8b", 0.0362, 0.0783, 0.871], ["O", "8b", 0.0646, 0.6624, 0.1793], ["O", "8b", 0.1429, 0.3216, 0.2938]], "relaxed_in": "r²SCAN", "starting_structure": "a calculated one from the Materials Project", "slab": {"atoms": 132, "thickness_A": 17.7, "surface_cell": {"a": 6.73, "b": 13.96, "gamma": 90.0}}}, "values": {"surface_energy_J_per_m2": 1.35, "ionisation_energy_eV": 7.78, "electron_affinity_eV": 3.37, "ionisation_energy_hse06_eV": 8.63, "electron_affinity_hse06_eV": 2.99, "gap_at_face_eV": 3.39, "filled_surface_states_above_valence_top_eV": 1.03, "tensile_surface_stress_averaged_over_directions_N_per_m": 0.0, "outer_atoms_move_out_from_slab_middle_A": {"O": -0.04}}, "ground_state": {"method": "r²SCAN", "program": "dft", "energy_above_hull_meV_per_atom": 18, "magnetic_order": "none"}, "notes_on_the_results": {"notes": ["The surface stress isn't converged with thickness: a thinner slab gives 0.6 N/m.", "The remaining notes are on the crystal's structure and ground state.", "The crystal lies 18 meV per atom above another structure of this formula, one built by analogy with a form of Ho₂Ge₂O₇, in space group Fd-3m."]}, "run_times": {"this_property": ["The learned potential PET-OMat, first guess at the structure, which DFT may not use (44 atoms): 13 s on 4 vCPUs (AMD EPYC).", "The learned potential PET-OMat, screening and relaxations of candidate slabs, 4 runs: from 3.5 min (at most 128 atoms, 1 face) to 17 min (at most 200 atoms, 9 faces) on 16 vCPUs (AMD EPYC), summing to 34 min.", "r²SCAN relaxation in a fixed cell, 8 runs (6 k-points, cell with vacuum): from 1.7 min (88 atoms, 6 steps) to 7.9 min (176 atoms, 7 steps) on 16 vCPUs (AMD EPYC), summing to 30 min.", "r²SCAN single point, 13 runs: from 23 s (88 atoms, 2 k-points, cell with vacuum) to 7.8 min (88 atoms, 270 k-points) on 16 vCPUs (AMD EPYC), summing to 29 min.", "r²SCAN single point, 2 runs (44 atoms): 61 s (30 k-points) and 62 s (24 k-points) on 4 vCPUs (AMD EPYC).", "r²SCAN single point (176 atoms, 45 k-points, cell with vacuum): 19 min on 32 vCPUs (AMD EPYC).", "r²SCAN single point with band energies, 4 runs (6 k-points, cell with vacuum): from 4.4 min (132 atoms, bands at 14 k-points) to 10 min (176 atoms, bands at 17 k-points) on 16 vCPUs (AMD EPYC), summing to 24 min.", "r²SCAN single point with band energies, 2 runs (44 atoms, bands at 1 k-point): 30 s (8 k-points) and 37 s (18 k-points) on 4 vCPUs (AMD EPYC).", "HSE06 single point (44 atoms, 8 k-points): 42 s on 16 vCPUs (AMD EPYC).", "HSE06 single point (88 atoms, 2 k-points, cell with vacuum): 95 min on 32 vCPUs (AMD EPYC).", "HSE06 single point (88 atoms, 2 k-points, cell with vacuum): 73 min on 16 vCPUs (AMD EPYC).", "Together these used 112 vCPU-hours.", "These runs were for 4 cuts of its faces together."]}}